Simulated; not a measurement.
{"formula": "SrMgSi2P4", "space_group": "I-4", "property": "surface energy and band edges", "of": {"face": "(1 1 0)", "terminations": ["P, with MgSi at 0.42 Å beneath it as cut", "P, with SrSi at 0.23 Å beneath it as cut"]}, "method": {"name": "r²SCAN on a slab, with HSE06 for the band edges that are marked so", "program": "dft", "known_error": "In our tests on ten faces, ionisation energies were on average 0.4 eV off in HSE06 and 0.8 in r²SCAN, and up to 1.1 and 1.7 too low (MgO), and seven faces' affinities 0.3 and 0.4 eV off on average, and up to 0.9 and 1.2; the surface energy is untested."}, "notes": ["The band edges are the crystal's own, and leave out the face's states in the gap, which either side may hold.", "The cut breaks 5.2 Si–P (2.22 to 2.27 Å), 5.2 Sr–P (2.96 to 3.53 Å) and 2.6 Mg–P (2.69 Å) bonds per nm², for the two new faces together.", "The slab's two sides differ, so its energy and stress are their means, and any pair of numbers is in the order of the terminations.", "The slab is bare and stoichiometric. A learned potential (PET-OMat) chose its cut and starting positions, from which r²SCAN relaxed it, with its middle held. A reconstruction may have been missed.", "The remaining notes are on the crystal's structure and ground state.", "The gap in r²SCAN is typically 20 to 30% too narrow, by our tests."], "caution": "Some of these results are doubtful; see the notes after them.", "values": {"mean_surface_energy_J_per_m2": 0.61, "ionisation_energy_eV": [5.44, 3.95], "electron_affinity_eV": [3.92, 2.43], "ionisation_energy_hse06_eV": [5.65, 4.17], "electron_affinity_hse06_eV": [3.85, 2.37], "empty_surface_states_below_conduction_bottom_eV": 0.21, "mean_tensile_surface_stress_averaged_over_directions_N_per_m": 0.2, "outer_atoms_move_out_from_slab_middle_A": [{"P": 0.37}, {"P": 0.07}]}, "structure": {"cell": {"a": 6.425, "c": 8.398}, "sites": [["Sr", "2a", 0, 0, 0], ["Mg", "2c", 0, 0.5, 0.25], ["Si", "2b", 0, 0, 0.5], ["Si", "2d", 0, 0.5, 0.75], ["P", "8g", 0.1786, 0.229, 0.6436]], "relaxed_in": "r²SCAN", "starting_structure": "a calculated one from the Open Quantum Materials Database", "slab": {"atoms": 40, "thickness_A": 22.7, "surface_cell": {"a": 6.19, "b": 6.19, "gamma": 94.5}}}, "ground_state": {"method": "r²SCAN", "program": "dft", "energy_above_hull_meV_per_atom": 85, "magnetic_order": "none"}, "notes_on_the_results": {"notes": ["Relaxing moves Mg atoms by up to 1.4 Å, so the values are of a face that has rearranged, and may no longer end as it was cut."]}, "run_times": {"this_property": ["The learned potential PET-OMat, first guess at the structure, which DFT may not use (8 atoms): 7 s on 4 vCPUs (Intel Xeon).", "The learned potential PET-OMat, screening and relaxations of candidate slabs, 4 runs (at most 128 atoms): from 48 s (1 face) to 4.7 min (13 faces) on 16 vCPUs, summing to 8.8 min.", "r²SCAN single point, 19 runs: from 9 s (32 atoms, 6 k-points, cell with vacuum) to 5.8 min (96 atoms, 27 k-points, cell with vacuum) on 16 vCPUs, summing to 15 min.", "r²SCAN single point, 9 runs: from 13 s (8 atoms, 80 k-points) to 36 s (32 atoms, 6 k-points, cell with vacuum) on 4 vCPUs (Intel Xeon), summing to 3.8 min.", "r²SCAN relaxation in a fixed cell, 8 runs (cell with vacuum): from 14 s (24 atoms, 9 k-points, 5 steps) to 58 s (40 atoms, 9 k-points, 8 steps) on 16 vCPUs, summing to 3.5 min.", "r²SCAN single point with band energies, 4 runs (cell with vacuum): from 33 s (48 atoms, 20 k-points, bands at 16 k-points) to 69 s (48 atoms, 12 k-points, bands at 16 k-points) on 16 vCPUs, summing to 3.4 min.", "r²SCAN single point with band energies (8 atoms, 4×4×4 k-mesh, bands at 1 k-point): 7 s on 4 vCPUs (Intel Xeon).", "HSE06 single point with band energies (8 atoms, 4×4×4 k-mesh, bands at 3 k-points): 12 s on 16 vCPUs (AMD EPYC).", "HSE06 single point, 3 runs (cell with vacuum): from 11 s (24 atoms, 4 k-points) to 1.7 min (32 atoms, 6 k-points) on 16 vCPUs, summing to 2.7 min.", "Together these used 9.2 vCPU-hours.", "These runs were for 6 cuts of its faces together."]}}